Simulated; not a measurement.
{"kind": "the pinning of a ferroelectric domain wall by a point defect", "material": "AlN", "phase": "wurtzite (P6₃mc), whose non-polar parent has flat hexagonal layers. That phase is assumed, and needn't be the stable one, nor switch in practice", "condition": "on its own relaxed lattice", "wall": "180° wall on (11-20), the armchair inversion boundary", "defect": "Mg in place of Al paired with Hf in place of Al, neutral", "site": "at (0.333, 0.667, 0) and (−0.667, −0.333, 0) of the non-polar parent's cell", "method": "Plane-wave PAW DFT at 0 K, with no applied field and no zero-point energy, in our DFT code, whose builds are named with the runs below. The main method is r²SCAN+rVV10, on whose forces the structures were relaxed. The periodic cell has 240 sites and two walls, and is 23 Å long. Its vectors are held at the clean cell's, midway through a step. The defect repeats every 9.9 Å along the wall, one to 107 Å², and every energy is for that area. One wall was put at 6 places, 1.6 Å apart. At each, the defect began on its own site, wherever the switching had carried that, and its diffusion wasn't searched. Deep in a domain the defect lies 7.0 Å or more from either wall. Each time DFT relaxed it, the learned potential PET-MAD then relaxed 11 shaken copies, and DFT tried the lowest other forms that it found, and those from the wall's other places, if any. A wall's stated distance leaves out any slide or lean of under a fifth of a step. At its lowest place, the host's moves and any empty site count from a clean cell whose wall lies only about there, which can shift them by 0.1 Å or more. A climbing elastic band joins each place to the next. It began on the clean wall's path, and on another too where PET-MAD found a lower one from other orders of the moving rows. The wall was held flat, so that all the rows of atoms in one plane reverse together, and PET-MAD proposed the band's steps. A wall that moves row by row meets lower barriers. The values in r²SCAN, PBEsol, LDA and HSE06 are single points on the main method's structures, stretched to each one's own lattice, which tend to agree better than separate relaxations would. Our DFT code's energies are on a shifted 2×2×1 k-mesh, at a cutoff of 540 eV (510 in HSE06). Its search for lower electronic states was on for each of those points, which were closed shells, without spin.", "numerical_checks": "For 55 cases in AlN, GaN and ZnO, a cell of 1.5 or 2 times the area, with longer columns, changed 54 bindings by 0.012 eV on average (7% of their mean size, and 0.15 eV at most, though some under 0.04 eV rose by half or more), and one by 0.22 eV, or 46% (GaN's N vacancy with a charge of +3, which took another form in the wider cell). But the barrier through the defect, less the clean wall's, fell in 46 of the 47 that have one, on average by about 100% of its mean size, and in nine enough to change its sign. For three defects in PbTiO₃, at 2.25 times the area, those two changes were 27% and 87%. For six at HfO₂'s Pbca wall, at twice the area, they were 7% and 104%, and for a charged vacancy the second changed sign. At another of HfO₂'s (010) walls three bindings fell by 8 to 38%, most for a charged vacancy that had held the wall partway through a step. So barriers, and such bindings, hold only for the cell that is named. Other walls of fluorites, and the niobates, hadn't been compared so. In 16 cases VASP's bindings on the same structures differed by 4% on average. Three times as many shaken copies changed none of 15 defects in AlN, HfO₂ and PbTiO₃ by over 1 meV, but shakes can miss a lower form altogether. Only fluorites can have had such starts, and the method says if they did. ", "series": ["The 180° wall on (11-20), the armchair inversion boundary, in AlN, on its own relaxed lattice, with a defect at (0.333, 0.667, 0) and (−0.667, −0.333, 0) of the non-polar parent's cell, in a supercell of 240 sites, changing the defect"], "lab_check": "No measured barrier or binding energy was found, nor any directly measured wall energy, so those are unchecked. The main method met five of six marks on walls' structure and gap, which were set beforehand. At GaN's (10-10) wall one domain's Ga layers lie 7.5 pm along c from the other's N layers, against a measured 8 ± 1 (7% less), and the wall expands by 4.7 pm, against 0 ± 4, which is the miss (1.7% of the planes' spacing; Labat et al., doi:10.1021/acsnano.5b03857). That plane is lower than (11-20), as is seen. The gap there is unchanged within 0.4%, where luminescence suggests a fall of 0.55% (arXiv:1607.04036). That met its mark only barely, so small changes of a gap shouldn't be trusted. In GaN with 31% Sc, the steps between facing columns are 2% larger for the metals, and 15% smaller for N, than those imaged in a film that its authors modelled at that share (arXiv:2312.08645).", "frame": "The wall lies in the xy plane, with the domain A above it and B below, and a step moves it upwards, so that B grows. From the non-polar parent, A's cations are shifted against its anions towards +x, and B's towards −x, and at a 90° wall both towards +z as well. A row is a line of atoms along x.", "meanings": "The binding energy is how far the lowest of the wall's places lies below the defect deep in the domain that it prefers. It's about zero or negative for a defect that repels the wall. The highest climb is the largest rise from any place to a later one as the wall passes, where steps beyond those calculated are taken to have the clean barrier.", "binding_energy_eV": {"r²SCAN+rVV10": -0.01, "r²SCAN": -0.009, "PBEsol": 0.004, "LDA": 0.005, "HSE06": -0.002}, "energy_deep_in_B_less_that_deep_in_A_eV": {"r²SCAN+rVV10": 0.0, "r²SCAN": 0.0, "PBEsol": 0.0, "LDA": 0.0, "HSE06": 0.0}, "clean_wall's_barrier_eV": {"r²SCAN+rVV10": 2.042, "r²SCAN": 2.048, "PBEsol": 1.873, "LDA": 1.946, "HSE06": 2.017}, "highest_climb_to_pass_the_defect_upwards_and_downwards_eV": {"r²SCAN+rVV10": [2.12, 2.12], "r²SCAN": [2.131, 2.131], "PBEsol": [1.953, 1.948], "LDA": [2.015, 2.011], "HSE06": [2.102, 2.102]}, "agreement": "Every method puts the defect's binding energy to the wall within 0.02 of zero. The methods agree on the sign of the highest climb to pass the defect, in the harder direction, less the clean wall's barrier, and span 18% of the largest value.", "as_the_wall_passes": {"states": ["defect deep in A", "wall 3.9 Å below the pair's middle", "top of band 1", "wall 2.3 Å below the pair's middle", "top of band 2", "wall 0.8 Å below the pair's middle", "top of band 3", "wall 0.8 Å above the pair's middle", "top of band 4", "wall 2.3 Å above the pair's middle", "top of band 5", "wall 3.9 Å above the pair's middle", "defect deep in B"], "energies_eV": {"r²SCAN+rVV10": [0.0, 0.01, 2.055, 0.017, 1.887, 0.109, 2.079, 0.042, 2.001, 0.013, 2.12, 0.054, 0.0], "r²SCAN": [0.0, 0.009, 2.06, 0.023, 1.903, 0.115, 2.087, 0.046, 2.017, 0.018, 2.131, 0.054, 0.0], "PBEsol": [0.0, 0.004, 1.873, -0.004, 1.71, 0.082, 1.881, 0.023, 1.829, 0.003, 1.949, 0.052, 0.0], "LDA": [0.0, 0.005, 1.949, -0.005, 1.775, 0.083, 1.953, 0.021, 1.89, 0.0, 2.011, 0.053, 0.0], "HSE06": [0.0, 0.006, 2.017, 0.001, 1.841, 0.094, 2.041, 0.039, 1.984, 0.013, 2.102, 0.053, 0.0]}}, "in_r²SCAN+rVV10": {"clean_wall_energy_mJ_per_m2": 299, "single_domain": {"lattice_Å": {"a": 3.104, "c": 4.973}, "change_of_polarisation_as_the_wall_passes_by_Berry_phases_µC_per_cm2": 269.7}, "deep_in_A": {"Mg in place of Al": {"distances_to_the_nearest_counter_ions_Å": [1.99, 2.02, 2.04, 2.04, 3.07], "Bader_charge": 1.69}, "Hf in place of Al": {"distances_to_the_nearest_counter_ions_Å": [1.97, 2.03, 2.03, 2.05, 2.95], "Bader_charge": 2.32}, "from_the_first_part_to_the_second_Å": [-0.05, 0.0, -3.19], "furthest_move_of_a_host_atom": "N, by 0.17 Å"}, "deep_in_B": {"Mg in place of Al": {"distances_to_the_nearest_counter_ions_Å": [1.99, 2.02, 2.04, 2.04, 3.07], "Bader_charge": 1.69}, "Hf in place of Al": {"distances_to_the_nearest_counter_ions_Å": [1.97, 2.03, 2.03, 2.05, 2.95], "Bader_charge": 2.32}, "from_the_first_part_to_the_second_Å": [0.05, 0.0, -3.19], "furthest_move_of_a_host_atom": "N, by 0.17 Å"}, "at_the_lowest_of_the_wall's_places": {"Mg in place of Al": {"distances_to_the_nearest_counter_ions_Å": [1.99, 2.02, 2.04, 2.04, 3.07], "Bader_charge": 1.69}, "Hf in place of Al": {"distances_to_the_nearest_counter_ions_Å": [1.97, 2.02, 2.03, 2.05, 2.96], "Bader_charge": 2.33}, "from_the_first_part_to_the_second_Å": [-0.04, 0.0, -3.2], "furthest_move_of_a_host_atom": "N, by 0.17 Å"}}, "from_the_last_filled_level_to_the_first_empty_one_on_the_k-mesh_deep_in_A_deep_in_B_and_at_the_lowest_place_eV": {"r²SCAN+rVV10": [4.85, 4.85, 4.93], "HSE06": [5.72, 5.72, 5.78], "with_the_walls_and_no_defect": {"r²SCAN+rVV10": 5.43, "HSE06": 6.19}}, "structure_in_r²SCAN+rVV10": {"about": "The atoms within 3.9 Å of the first-named part of the defect at the lowest of the wall's places, in Å from it.", "atoms": ["Mg 0.000 0.000 0.000", "N -0.628 -0.972 1.621", "N -0.617 1.919 -0.082", "N -0.661 -1.025 -1.631", "N 2.041 -0.009 -0.079", "Al -2.476 -0.910 1.514", "Al 2.505 -0.899 1.485", "Al 0.000 -0.021 3.062", "Al -2.474 1.809 -0.064", "N -3.065 0.003 -0.056", "Al 0.000 2.694 1.483", "Al 2.506 1.782 -0.067", "Al 0.001 -2.695 1.519", "Al -2.528 -0.929 -1.590", "Al 2.562 -0.917 -1.586", "Al 0.013 -2.747 -1.601", "Al 0.009 2.762 -1.582", "Hf -0.043 0.005 -3.197", "N -0.580 1.785 3.040", "N 1.906 -0.007 3.042", "N 1.906 2.685 1.480", "N 1.907 -2.697 1.488", "N -0.579 -3.600 -0.047", "N 1.914 2.689 -1.637", "N 1.916 -2.697 -1.630", "N 2.005 -0.009 -3.188", "N -0.632 1.949 -3.183"]}, "run_times": ["r²SCAN+rVV10 relaxation of the unit cell in our DFT code, with starts or steps proposed by the learned potential PET-MAD, and its Berry phases (4 atoms): 26 s on 8 vCPUs (AMD EPYC).", "r²SCAN+rVV10 relaxations and elastic bands of a clean wall in our DFT code, with starts or steps proposed by the learned potential PET-MAD (60 atoms): 322 s on 8 vCPUs (AMD EPYC).", "r²SCAN+rVV10 single points in our DFT code, with a search for lower electronic states (60 atoms): 61 s on 8 vCPUs (AMD EPYC).", "r²SCAN+rVV10 relaxations and elastic bands of the clean wall in the defect's cell, in our DFT code, with starts or steps proposed by the learned potential PET-MAD (240 atoms): 3,493 s on 16 vCPUs (AMD EPYC).", "r²SCAN+rVV10 relaxations of the defect with the wall at one place, in our DFT code, with starts or steps proposed by the learned potential PET-MAD, 8 runs (240 atoms): 170 to 419 s each on 16 vCPUs (AMD EPYC, AMD EPYC 9755, Intel Xeon, Intel Xeon 6975P-C).", "r²SCAN+rVV10 relaxations in our DFT code, where the defect's forms at the wall's places differed, from each other's (240 atoms): 177 s on 16 vCPUs (Intel Xeon).", "r²SCAN+rVV10 elastic bands of one step of the wall, in our DFT code, with starts or steps proposed by the learned potential PET-MAD, 5 runs (240 atoms): 1,270 to 2,764 s each on 16 vCPUs (AMD EPYC, Intel Xeon, Intel Xeon 6975P-C).", "r²SCAN+rVV10 single points in our DFT code, with a search for lower electronic states, 2 runs (240 atoms): 378 to 1,970 s each on 16 vCPUs (AMD EPYC, Intel Xeon).", "r²SCAN relaxation of the unit cell in our DFT code, with starts or steps proposed by the learned potential PET-MAD, and its Berry phases (4 atoms): 22 s on 8 vCPUs (AMD EPYC).", "r²SCAN single points in our DFT code, with a search for lower electronic states, 2 runs (240 atoms): 807 to 1,372 s each on 16 vCPUs (Intel Xeon).", "PBEsol relaxation of the unit cell in our DFT code, with starts or steps proposed by the learned potential PET-MAD, and its Berry phases (4 atoms): 20 s on 8 vCPUs (AMD EPYC).", "PBEsol single points in our DFT code, with a search for lower electronic states, 2 runs (240 atoms): 165 to 643 s each on 16 vCPUs (AMD EPYC, Intel Xeon).", "LDA relaxation of the unit cell in our DFT code, with starts or steps proposed by the learned potential PET-MAD, and its Berry phases (4 atoms): 17 s on 8 vCPUs (AMD EPYC).", "LDA single points in our DFT code, with a search for lower electronic states, 2 runs (240 atoms): 189 to 295 s each on 16 vCPUs (AMD EPYC).", "HSE06 relaxation of the unit cell in our DFT code, with starts or steps proposed by the learned potential PET-MAD (4 atoms): 19 s on 8 vCPUs (AMD EPYC).", "HSE06 single points in our DFT code, with a search for lower electronic states (240 atoms): 85 s on one H200.", "HSE06 single points in our DFT code, with a search for lower electronic states (240 atoms): 25,859 s on 16 vCPUs (Intel Xeon)."]}